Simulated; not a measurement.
{"formula": "YF3", "space_group": "Cmcm", "property": "band gap under pressure", "method": {"name": "r²SCAN, from cells of slightly less and more volume with the shape and atoms relaxed, at 0 K", "program": "dft", "known_error": "In our tests of r²SCAN on nine mostly stiff crystals without moments, the gap's dE/d ln V was on average 1.0 eV from the measured one and its dE/dP 7 meV per GPa, though a soft crystal's error per GPa can be many times that."}, "notes": ["The remaining notes are on the crystal's structure and ground state.", "The gap of a halide in r²SCAN is typically 25 to 35% too narrow, by our tests."], "values": {"gap_slope_with_pressure_meV_per_GPa": 24.0, "gap_slope_with_log_volume_eV": -2.78, "least_direct_gap_slope_with_log_volume_eV": -4.34, "hydrostatic_bulk_modulus_GPa": 116}, "structure": {"cell": {"a": 3.588, "b": 7.747, "c": 6.886}, "sites": [["Y", "4c", 0, 0.2511, 0.25], ["F", "4c", 0, 0.5506, 0.25], ["F", "8f", 0, 0.1565, 0.5663]], "relaxed_in": "r²SCAN", "starting_structure": "a calculated one from the Open Quantum Materials Database"}, "ground_state": {"method": "r²SCAN", "program": "dft", "energy_above_hull_meV_per_atom": 27, "band_gap_eV": 8.36, "magnetic_order": "none"}, "notes_on_the_results": {"notes": ["With 2% less and more volume (steps of 0.02 in ln V), and the shape and atoms relaxed, the pressure changes by +2.43 and −2.20 GPa, which is a bulk modulus of 116 GPa. Each 1% of volume changes a by 0.23%, b by 0.47% and c by 0.31%.", "The r²SCAN gap changes by +56 meV when squeezed and by −55 meV when stretched, so dE/d ln V is −2.78 eV and dE/dP is 24.0 meV per GPa.", "The least direct gap changes by +87 meV when squeezed and by −87 meV when stretched, so its dE/d ln V is −4.34 eV and its dE/dP is 37.5 meV per GPa.", "The remaining notes are on the crystal's structure and ground state.", "The crystal lies 27 meV per atom above another structure of this formula, a measured one (COD 4124705) in space group Pnma."]}, "run_times": {"this_property": ["r²SCAN relaxation in a fixed cell, 6 runs (8 atoms, 432 k-points): from 6 s (2 steps) to 9 s (4 steps) on 16 vCPUs (AMD EPYC), summing to 42 s.", "r²SCAN single point with band energies, 3 runs (8 atoms, 120 k-points, bands at 63 k-points): 7 to 8 s each on 4 vCPUs (AMD EPYC), summing to 23 s.", "Together these used 13 vCPU-minutes."]}}